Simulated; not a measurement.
{"formula": "Ca2Pt3O8", "space_group": "R-3m", "property": "surface energy and band edges", "of": {"face": "(0 0 0 1)", "termination": "Ca, with 3 O at 1.14 Å beneath it as cut"}, "method": {"name": "r²SCAN on a slab, with HSE06 for the band edges that are marked so", "program": "dft", "known_error": "In our tests on ten faces, ionisation energies were on average 0.4 eV off in HSE06 and 0.8 in r²SCAN, and up to 1.1 and 1.7 too low (MgO), and seven faces' affinities 0.3 and 0.4 eV off on average, and up to 0.9 and 1.2; the surface energy is untested."}, "notes": ["The cut breaks 17.9 Ca–O (2.41 Å) bonds per nm², for the two new faces together.", "The slab is bare and stoichiometric. A learned potential (PET-OMat) chose its cut and starting positions, from which r²SCAN relaxed it, with its middle held. A reconstruction may have been missed.", "The values leave out spin–orbit coupling.", "The remaining notes are on the crystal's structure and ground state.", "In our tests on compounds of Rh, Ir, Pd, Pt or Au with oxygen or a halogen, the gap in r²SCAN was typically 30 to 50% narrower than HSE06's, which may itself be too wide."], "caution": "The crystal's structure or ground state is in some doubt; see the notes after the results.", "structure": {"cell": {"a": 6.223, "c": 15.366}, "sites": [["Ca", "6c", 0, 0, 0.3548], ["Pt", "9d", 0.5, 0, 0.5], ["O", "6c", 0, 0, 0.1045], ["O", "18h", 0.149, 0.851, 0.2377]], "relaxed_in": "r²SCAN", "starting_structure": "a measured one from the Crystallography Open Database", "slab": {"atoms": 52, "thickness_A": 20.5, "surface_cell": {"a": 6.22, "b": 6.22, "gamma": 120.0}}}, "values": {"surface_energy_J_per_m2": 0.95, "ionisation_energy_eV": 3.13, "electron_affinity_eV": 1.69, "ionisation_energy_hse06_eV": 4.08, "electron_affinity_hse06_eV": 1.16, "gap_at_face_eV": 1.44, "tensile_surface_stress_averaged_over_directions_N_per_m": -0.8, "outer_atoms_move_out_from_slab_middle_A": {"Ca": -0.45}}, "ground_state": {"method": "r²SCAN", "program": "dft", "energy_above_hull_meV_per_atom": 0, "magnetic_order": "none"}, "notes_on_the_results": {"notes": ["The remaining notes are on the crystal's structure and ground state.", "Learned potentials relaxed some other structures of this formula and put them higher, and DFT didn't calculate them, so one may still be lower."]}, "run_times": {"this_property": ["The learned potential PET-OMat, first guess at the structure, which DFT may not use (13 atoms): 10 s on 4 vCPUs (AMD EPYC).", "The learned potential PET-OMat, screening and relaxations of candidate slabs, 4 runs (at most 128 atoms): from 3.8 min (1 face) to 12 min (13 faces) on 16 vCPUs (AMD EPYC), summing to 26 min.", "r²SCAN relaxation in a fixed cell, 5 runs (cell with vacuum): from 10 s (52 atoms, 9 k-points, 2 steps) to 3.2 min (117 atoms, 18 k-points, 6 steps) on 16 vCPUs (AMD EPYC), summing to 6.1 min.", "r²SCAN single point, 5 runs: from 9 s (13 atoms, 80 k-points) to 21 s (39 atoms, 16 k-points, cell with vacuum) on 4 vCPUs (AMD EPYC), summing to 66 s.", "r²SCAN single point, 11 runs: from 13 s (52 atoms, 16 k-points, cell with vacuum) to 7.3 min (117 atoms, 36 k-points, cell with vacuum) on 16 vCPUs (AMD EPYC), summing to 22 min.", "r²SCAN single point with band energies, 2 runs (cell with vacuum): 17 s (52 atoms, 16 k-points, bands at 7 k-points) and 4.8 min (117 atoms, 36 k-points, bands at 15 k-points) on 16 vCPUs (AMD EPYC).", "r²SCAN single point with band energies, 2 runs (13 atoms, bands at 1 k-point): 6 s (50 k-points) and 7 s (108 k-points) on 4 vCPUs (AMD EPYC).", "HSE06 single point with band energies (13 atoms, 108 k-points, bands at 2 k-points): 39 s on 16 vCPUs (AMD EPYC).", "HSE06 single point, 2 runs (cell with vacuum): 22 s (39 atoms, 4 k-points) and 12 min (78 atoms, 8 k-points) on 16 vCPUs (AMD EPYC).", "Together these used 20 vCPU-hours.", "These runs were for 4 cuts of its faces together."]}}